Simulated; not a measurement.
{"formula": "Rb2LiNpCl6", "space_group": "C2/m", "property": "orbital make-up of the electronic states", "method": {"name": "r²SCAN+U (U = 1 eV on Np), with Löwdin's projections of the states", "program": "dft", "known_error": "We haven't tested it with a U on an f shell, and without a U another choice of orbitals often changes a share by 10 to 60% of itself, and typically moves a centre by 0.1 eV, or by 0.3 for an early metal's d and 0.7 for a metal's p."}, "notes": ["The DFT code projects the states on free atoms' orbitals, made orthogonal by Löwdin's method, and our own script averages over energy, so counts and shares are approximate.", "A shell's centre is the mean energy of the middle 80% of its filled states, over all its element's atoms, and its marks are the means around their 10% and 90% points. Its count includes its share of the bonds, so a formally empty shell has one too.", "Energies are from the valence-band top, and states are counted down to −12 eV, or −17 for Rb 4p, Np 6d and Cl 3p. A shell may have gaps between its marks, so its centre is a mean and needn't be a level. Weight in a distant band can pull a mark far out, and the centre too.", "The U lowers the filled states of the shell that it acts on and raises the empty ones, so these figures depend on its size.", "In reality the 5f states of Np are much changed by spin–orbit coupling and by correlation, which are left out, so their figures are only a rough guide.", "The shares of the highest filled and the lowest empty state are means over any states that are degenerate with them. Those within 0.3 eV can differ, since a flatter band nearby can outweigh that state.", "The rest of the states lies in shells that aren't named, such as most elements' outer s, or in no orbital, as between the atoms. Most metals' empty p shells aren't projected on, so their neighbours' counts and shares take in part of that weight.", "The d shell of Np is wide enough to take in part of the neighbours' states, so its weight in the filled states can be too high.", "These states are calculated without spin–orbit coupling, which would split Rb 4p.", "The remaining notes are on the crystal's structure and ground state.", "The ground state's moments on neptunium are the spins alone, without the orbital moments that spin–orbit coupling brings. The real moments on neptunium, and their order, may be quite different, or they may vanish.", "With spin–orbit coupling a gap in r²SCAN+U is usually too narrow, so it needn't be nearer the real one than the gap without.", "r²SCAN+U can choose the wrong magnetic order, or give one to a crystal that really has none."], "caution": "The crystal's structure or ground state is in some doubt; see the notes after the results.", "values": {"filled_shells": {"Rb 4p": {"electrons_per_atom": 6.0, "centre_eV": -10.74, "lower_mark_eV": -10.8, "upper_mark_eV": -10.7}, "Np 6d": {"electrons_per_atom": 1.7, "centre_eV": null, "lower_mark_eV": null, "upper_mark_eV": -3.1}, "Np 5f": {"electrons_per_atom": 4.2, "centre_eV": -0.29, "lower_mark_eV": -2.1, "upper_mark_eV": 0.0}, "Cl 3p": {"electrons_per_atom": 5.6, "centre_eV": -3.2, "lower_mark_eV": -4.2, "upper_mark_eV": -2.5}}, "shares_within_0.3_eV_of_the_valence_band_top_percent": {"Np 5f": 91, "Cl 3p": 8, "the rest": 1}, "shares_within_0.3_eV_of_the_conduction_band_bottom_percent": {"Np 5f": 95, "Cl 3p": 3, "the rest": 2}, "shares_of_the_highest_filled_state_percent": {"Np 5f": 87, "Cl 3p": 12, "the rest": 1}, "shares_of_the_lowest_empty_state_percent": {"Np 5f": 97, "Cl 3p": 1, "the rest": 2}, "other_spins_edge_below_the_valence_band_top_eV": 2.25, "other_spins_edge_above_the_conduction_band_bottom_eV": 0.77, "top_and_bottom_have_opposite_spins": false}, "structure": {"cell": {"a": 12.847, "b": 7.451, "c": 7.492, "beta": 125.65}, "sites": [["Rb", "4i", 0.2505, 0, 0.7574], ["Li", "2a", 0, 0, 0], ["Np", "2d", 0, 0.5, 0.5], ["Cl", "4i", 0.2418, 0, 0.3064], ["Cl", "8j", 0.0343, 0.2421, 0.7897]], "relaxed_in": "r²SCAN+U (U = 1 eV on Np)", "starting_structure": "a calculated one from the Alexandria database"}, "ground_state": {"method": "r²SCAN+U", "program": "dft", "energy_above_hull_meV_per_atom": 37, "magnetic_order": "ferromagnetic", "kind_of_order_is_decided_in_this_method": false}, "notes_on_the_results": {"notes": ["Part of Np 6d lies far down, among the s bands, which pull its lower mark down to −15.4 eV, and can pull its centre too, which comes out at −5.83 eV, so neither is given as a value.", "The highest energy at which Rb 4p holds most of the states is −10.67 eV, and the next band begins 5.70 eV above that.", "The remaining notes are on the crystal's structure and ground state.", "The crystal's relaxation moved far from the starting structure.", "The crystal's relaxation began in space group Fm-3m with 10 atoms in the primitive cell, and didn't keep that symmetry.", "The magnetic order is undecided, since the lowest states are too close to rank with confidence. The spins lie 7.4 Å or more apart and hardly couple, so they would be paramagnetic at all but the lowest temperatures.", "The electrons with a U may settle in several states, and this is the lowest that a search found in this cell. An order of f orbitals can distort a crystal far more here than it really does."]}, "run_times": {"this_property": ["r²SCAN+U single point with density of states (10 atoms, 5×5×5 k-mesh, 11×11×11 k-mesh for the density of states, spin-polarised): 2.1 min on 16 vCPUs (Intel Xeon)."]}}